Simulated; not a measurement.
{"formula": "Sc2Co3Zn", "space_group": "R-3m", "property": "electric field gradients and quadrupole couplings", "method": {"name": "r²SCAN", "program": "dft", "known_error": "In our tests on 74 crystals, none a known magnet or with a U, 83 quadrupole couplings lay typically 10% from the measured ones, but small ones can be far off, and in four salts with nearly degenerate d orbitals Fe's Mössbauer splittings were mostly 1.6 to 3 times too large."}, "notes": ["The gradients are for atoms at rest. Vzz is the tensor's principal value of largest size. A coupling is the size of eQVzz/h, for the isotope's tabulated quadrupole moment Q (Stone, IAEA, INDC(NDS)-0833, 2021).", "The gradients are those of the magnetic state, whose order, uneven filling of the orbitals or slight distortion can give a site a gradient or an asymmetry that the structure's symmetry forbids. Where it makes a site's atoms differ, the largest is given. An NQR line leaves out the hyperfine field of that order, which would split it.", "The remaining notes are on the crystal's structure and ground state.", "r²SCAN puts the magnetic metals Cr, Fe and Co too low in energy beside many of their compounds, so one that has been made can seem unstable, most of all where that element is among its competing phases.", "r²SCAN can give a metal moments that are too large, or that the real one lacks, and can choose the wrong order."], "caution": "Some of these results are doubtful; see the notes after them.", "values": {"sites": {"Sc": {"Vzz_1e21_V_per_m2": -0.93, "asymmetry": 0.0, "Vzz_axis": "along c (towards a neighbouring Sc)", "isotope": "45Sc", "quadrupole_coupling_size_MHz": 4.93, "highest_NQR_line_MHz": 1.06}, "Co": {"Vzz_1e21_V_per_m2": 1.16, "asymmetry": 0.17, "isotope": "59Co", "quadrupole_coupling_size_MHz": 11.8, "highest_NQR_line_MHz": 2.52}, "Zn": {"Vzz_1e21_V_per_m2": -5.26, "asymmetry": 0.0, "isotope": "67Zn", "quadrupole_coupling_size_MHz": 15.5, "highest_NQR_line_MHz": 4.65}}}, "structure": {"cell": {"a": 4.892, "c": 12.585}, "sites": [["Sc", "6c", 0, 0, 0.3825], ["Co", "9d", 0.5, 0, 0.5], ["Zn", "3a", 0, 0, 0]], "relaxed_in": "r²SCAN", "starting_structure": "a calculated one from the Alexandria database"}, "ground_state": {"method": "r²SCAN", "program": "dft", "energy_above_hull_meV_per_atom": 9, "magnetic_order": "ferromagnetic"}, "notes_on_the_results": {"notes": ["At Co and Zn, a coarser mesh of k-points may change the gradient by up to a quarter, or by 0.04 × 10²¹ V/m² where it is small."]}, "run_times": {"this_property": ["r²SCAN single point with electric field gradients, 2 runs (6 atoms, spin-polarised): 34 s (13×13×13 k-mesh) and 1.8 min (17×17×17 k-mesh) on 16 vCPUs (Intel Xeon)."]}}